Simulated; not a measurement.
{"formula": "AgAs3O8", "space_group": "C2/m", "property": "electronic permittivity and Born charges", "method": {"name": "HSE06 perturbation theory, with the ions held, on the structure from r²SCAN", "program": "dft", "known_error": "In our tests of HSE06 on 19 crystals without moments, the electronic permittivity was typically 2% from the measured one, and at worst 35% too low."}, "notes": ["The indices and the reflectance, at normal incidence, hold well below the gap and above the vibrations, and the polarisability is by Clausius and Mossotti's relation. A single permittivity is a mean over directions, and the single index and the reflectance follow from the mean electronic permittivity. The principal indices are listed lowest first, and the birefringence is their spread.", "Tensors have x along a and y in the plane of a and b, and a Born tensor is that of the atom at its site's listed position, with a row for each direction of the field. An element's sites are numbered in the structure's order.", "The structure's stability wasn't tested in HSE06.", "The remaining notes are on the crystal's structure and ground state.", "r²SCAN puts Cu's and Ag's filled d levels too high, so such a compound's gap is typically 0.8 to 1.5 eV too narrow, and can close."], "caution": "Some of these results are doubtful; see the notes after them.", "values": {"electronic_permittivity": 3.31, "refractive_index": 1.82, "principal_refractive_indices": [1.764, 1.817, 1.872], "birefringence": 0.108, "reflectance_below_the_gap": 0.084, "electronic_polarisability_Å3_per_formula_unit": 16.4, "electronic_permittivity_tensor": [[3.36, 0, -0.19], [0, 3.3, 0], [-0.19, 0, 3.26]], "born_charges_e": [{"site": "Ag", "mean": 1.36, "tensor": [[1.45, 0, -0.05], [0, 0.99, 0], [-0.34, 0, 1.63]]}, {"site": "As1", "mean": 5.0, "tensor": [[5.07, 0, -1.57], [0, 5.72, 0], [1.01, 0, 4.2]]}, {"site": "As2", "mean": 3.74, "tensor": [[3.75, 0, 0.32], [0, 4.14, 0], [-0.45, 0, 3.34]]}, {"site": "O1", "mean": -1.79, "tensor": [[-2.68, 0, -0.66], [0, -1.19, 0], [-0.62, 0, -1.49]]}, {"site": "O2", "mean": -1.33, "tensor": [[-1.37, 0, 0.3], [0, -1.07, 0], [0.31, 0, -1.56]]}, {"site": "O3", "mean": -1.9, "tensor": [[-1.48, -0.8, 0.43], [-0.76, -2.62, 0.65], [0.21, 0.61, -1.6]]}]}, "structure": {"cell": {"a": 7.931, "b": 5.252, "c": 7.601, "beta": 88.77}, "sites": [["Ag", "2a", 0, 0, 0], ["As", "2c", 0, 0, 0.5], ["As", "4i", 0.3499, 0, 0.7033], ["O", "4i", 0.2261, 0, 0.5208], ["O", "4i", 0.2708, 0, 0.9022], ["O", "8j", 0.0173, 0.2414, 0.3249]], "relaxed_in": "r²SCAN", "starting_structure": "a calculated one from the Open Quantum Materials Database"}, "ground_state": {"method": "r²SCAN", "program": "dft", "energy_above_hull_meV_per_atom": 39, "magnetic_order": "none"}, "notes_on_the_results": {"notes": ["Where the gap without exact exchange is narrow or closed, as it is here, HSE06's electronic permittivity can be far off."]}, "run_times": {"this_property": ["HSE06 single point (12 atoms, 48 k-points): 15 s on 16 vCPUs (AMD EPYC).", "HSE06 DFPT permittivity and Born charges with their ground state (12 atoms, 48 k-points, further k-points of its own for the field's response): 72 s on 16 vCPUs (AMD EPYC).", "Together these used 23 vCPU-minutes."]}}